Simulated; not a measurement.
{"material": "amorphous SiO₂/largely crystalline HfO₂ with an oxide layer of 75% Sc and 25% Ta", "family": "dipole layers between amorphous silica and largely crystalline hafnia", "design": {"dopant": "Ta", "codopant": "Sc", "share": 75}, "added_cations_1e14_per_cm2": {"Sc": 5.44, "Ta": 1.81}, "method": "Learned potentials made this structure. NEP89 quenched the two films, and PET-MAD relaxed them, and then, with every mass set to 25 u, melted the middle of the stack at 5000 K, held it at 3200 K for 4.5 ps, cooled it to 1400 K in 9 ps and then to 100 K, and relaxed it. r²SCAN at 500 eV (PAW, Γ point, dipole correction) then relaxed it for up to 12 steps, towards 0.12 eV/Å. Atoms tagged 0 stayed where the potentials put them, and those tagged 2 moved as one body. The undoped stacks' and crystalline oxides' values were calculated beforehand in the DFT code, with the same PAW files. A threshold shift is the vacuum step of a blank, which is the same stack with a layer of HfO₂, less this stack's.", "check_against_measurements": "This method missed its check: for six elements, differences between mean shifts were 0.32 V off, where 0.25 was allowed and predicting no change gives 0.44. That supports a large change's direction, and not its size. The other quantities are unchecked. Measured with Sc alone, in other stacks: −0.05 V for a whole film of its oxide, with fixed charge taken out (Adachi et al., ECS Transactions 11(4), 157, 2007).", "limits": "There is no silicon channel, gate metal or fixed charge, and the layer was put at the interface by hand. The potentials have no explicit long-range electrostatics. PET-MAD's energies favour large dipoles more than r²SCAN's do, so it probably exaggerates differences between layers. The slab's free faces can set its gap. The melt's height is fixed by an assumed volume for each oxide, which the added thickness mostly repeats.", "note": "This is one small glass. Its step scatters from glass to glass by 0.6 to 1.2 V, depending on the layer, so only the mean of many is a prediction. A state's shares are as the DFT code divides it among the atoms, and another division would give other shares.", "zero_of_the_shifts": "The blank only adds HfO₂ to HfO₂, which should shift nothing, yet its vacuum step lies 0.26 ± 0.05 V from that of the stack with no layer, for an unknown cause. So the zero of these shifts is unsure by about that much, and those from the blank were mostly more negative than the measured ones. This layer's mean shift is negative from the blank and positive from the stack with no layer, so the calculation doesn't show which way it moves a threshold.", "threshold_shift_of_all_cells_V": {"mean": -0.131, "standard_error": 0.081, "cells": 126, "mean_from_the_stack_with_no_layer": 0.129}, "r2SCAN": {"vacuum_step_hafnia_less_silica_eV": -2.378, "slab_gap_eV": 3.954, "highest_filled_state_shares": {"O": 0.95, "Si": 0.02, "Hf": 0.01, "Sc": 0.02, "Ta": 0.0}, "lowest_empty_state_shares": {"O": 0.4, "Si": 0.0, "Hf": 0.58, "Sc": 0.02, "Ta": 0.01}, "threshold_shift_V": 0.52, "largest_force_left_eV_per_angstrom": 0.113, "dopants": {"Sc": {"effective_coordination_number": 4.9, "oxygen_bond_angstrom": 2.066, "share_of_its_oxygens_on_Si": 0.2, "share_of_its_oxygens_on_Hf": 0.72}, "Ta": {"effective_coordination_number": 4.33, "oxygen_bond_angstrom": 1.907, "share_of_its_oxygens_on_Si": 0.0, "share_of_its_oxygens_on_Hf": 0.78}}, "Si_O_Si_bridges": 44, "oxygens_on_one_Si": 8, "O_O_bonds": 0}, "structure_from_the_learned_potentials": {"cell_angstrom": [10.5, 10.5, 29.0], "elements": "O O Si O Si O O O O O Si Si O O O O O O O Si O O Si O O O O O Si O O O O Si O Si O Si O O Si O O O Si O O O Si O Si Si Si Si Si O O O O O O O O O Si Si Si Si O Si O Si Hf O O O Hf Hf O O O O O O Hf Hf O O O O O O O O O O O O O O O Hf Hf O O Hf Hf O O Hf Hf O O O Hf O O Hf Hf Hf O Hf O O O O O Hf O O Hf Hf O Hf O O O O Hf Hf O O Hf Hf O Sc O O Ta Ta Sc Sc O Sc O O Sc O O O O Sc O O O O", "tags": "0001001101111000001110110011010100000101011001001011111111001111100000001122122121212221211112212222221121111222212211221121211222112111121211121111111111111111111111", "positions_angstrom": [[3.497, 2.172, 6.275], [4.709, 10.22, 8.602], [0.591, 2.062, 8.637], [7.493, 2.624, 9.28], [2.102, 1.363, 6.285], [1.678, 7.81, 5.177], [0.745, 1.894, 10.222], [3.814, 3.278, 11.552], [9.574, 1.588, 8.293], [8.408, 0.548, 10.592], [7.184, 4.133, 9.755], [9.949, 5.116, 11.238], [8.518, 4.611, 10.583], [1.025, 2.388, 5.62], [9.637, 4.157, 6.368], [4.038, 8.484, 5.829], [7.383, 0.137, 8.244], [5.687, 0.768, 6.435], [4.52, 7.672, 11.078], [4.51, 4.674, 11.252], [8.438, 7.422, 10.445], [10.448, 8.305, 8.91], [4.664, 0.997, 9.591], [6.037, 4.32, 10.87], [1.365, 6.654, 7.558], [8.922, 6.267, 7.988], [9.415, 8.978, 12.471], [2.316, 7.753, 9.814], [2.509, 8.99, 5.935], [6.931, 9.107, 11.613], [2.26, 10.498, 5.41], [3.393, 0.976, 10.574], [4.19, 7.248, 8.206], [8.236, 1.189, 9.112], [9.948, 6.637, 5.642], [6.011, 10.142, 7.576], [7.526, 5.428, 5.948], [3.777, 7.046, 9.774], [5.747, 3.474, 6.35], [0.302, 9.665, 14.649], [4.978, 2.168, 6.889], [7.638, 7.193, 13.259], [0.079, 5.95, 9.998], [4.911, 2.234, 8.532], [9.001, 5.64, 6.496], [4.999, 7.757, 13.798], [5.216, 6.1, 6.31], [1.629, 1.094, 7.833], [0.572, 2.273, 11.797], [0.963, 3.523, 7.997], [4.069, 7.199, 12.629], [9.539, 7.004, 9.31], [5.769, 0.971, 14.057], [3.441, 1.794, 12.001], [8.142, 8.047, 11.951], [3.783, 5.435, 10.005], [4.36, 5.576, 12.578], [1.944, 1.858, 12.582], [6.573, 4.87, 8.403], [2.074, 9.091, 7.488], [7.121, 0.759, 13.005], [5.881, 0.914, 10.657], [0.321, 3.869, 11.746], [5.623, 10.158, 14.951], [7.068, 0.193, 11.447], [6.244, 4.941, 6.796], [4.938, 7.596, 6.838], [1.471, 7.997, 8.483], [6.199, 8.6, 7.11], [1.042, 6.544, 5.958], [1.518, 5.007, 5.675], [0.704, 3.779, 6.394], [9.849, 8.93, 19.562], [2.982, 4.979, 18.237], [6.336, 6.474, 22.008], [9.836, 3.951, 21.818], [6.291, 3.865, 19.688], [8.086, 5.359, 22.3], [8.082, 9.238, 23.754], [9.96, 10.196, 17.957], [6.336, 3.95, 21.816], [6.247, 5.236, 18.091], [2.836, 6.474, 22.009], [5.534, 7.674, 16.796], [4.585, 5.36, 22.3], [1.084, 0.111, 22.286], [8.089, 6.799, 23.82], [8.078, 5.074, 20.068], [9.835, 1.231, 22.0], [1.098, 2.573, 19.755], [8.17, 10.262, 20.113], [9.008, 1.538, 15.407], [7.876, 7.792, 19.193], [4.583, 9.239, 23.758], [4.586, 6.798, 23.823], [8.033, 4.1, 16.577], [6.333, 9.202, 21.804], [4.584, 3.985, 23.769], [9.836, 6.476, 21.998], [4.584, 1.543, 23.814], [9.836, 9.205, 21.802], [6.336, 7.949, 23.39], [6.354, 9.02, 19.706], [4.703, 7.88, 19.638], [2.836, 9.2, 21.804], [8.177, 6.109, 17.924], [9.727, 3.665, 19.716], [7.956, 2.555, 19.89], [1.413, 5.397, 16.449], [1.085, 5.359, 22.299], [9.836, 7.947, 23.385], [1.086, 3.985, 23.771], [1.085, 1.543, 23.817], [1.14, 5.094, 20.132], [2.836, 7.948, 23.391], [2.835, 1.226, 21.998], [9.681, 2.262, 18.092], [4.588, 1.1, 18.584], [9.836, 2.692, 23.398], [6.335, 2.692, 23.396], [4.588, 5.046, 20.204], [1.058, 1.138, 18.352], [8.084, 3.985, 23.772], [2.706, 7.568, 18.068], [2.834, 3.95, 21.815], [6.277, 10.415, 18.261], [1.066, 2.577, 16.422], [4.584, 0.11, 22.284], [1.081, 6.798, 23.82], [6.335, 1.226, 22.002], [9.272, 0.129, 13.878], [2.934, 3.703, 19.814], [8.085, 1.543, 23.818], [2.809, 8.93, 19.612], [1.005, 10.37, 20.05], [4.13, 4.172, 15.822], [10.023, 7.513, 17.917], [1.084, 9.238, 23.756], [1.137, 6.306, 18.431], [8.085, 0.113, 22.285], [2.827, 10.456, 18.211], [4.538, 10.336, 20.176], [6.361, 8.287, 15.1], [2.835, 2.692, 23.394], [1.044, 7.828, 19.925], [9.732, 8.567, 16.094], [9.931, 6.174, 12.48], [4.61, 2.5, 20.032], [2.497, 3.939, 16.622], [9.624, 3.111, 16.072], [6.068, 3.608, 16.299], [9.012, 5.991, 14.319], [8.064, 6.877, 16.076], [4.559, 6.607, 18.092], [9.896, 4.963, 18.166], [8.175, 9.379, 15.159], [8.012, 1.095, 18.536], [3.015, 2.466, 18.003], [10.456, 7.143, 14.904], [6.078, 2.275, 14.93], [9.947, 1.497, 12.616], [0.662, 7.966, 13.272], [9.852, 4.167, 14.612], [4.47, 1.182, 13.084], [6.102, 2.479, 17.971], [2.509, 7.556, 12.876]]}, "structure_after_r2SCAN": {"cell_angstrom": [10.5, 10.5, 29.0], "elements": "O O Si O Si O O O O O Si Si O O O O O O O Si O O Si O O O O O Si O O O O Si O Si O Si O O Si O O O Si O O O Si O Si Si Si Si Si O O O O O O O O O Si Si Si Si O Si O Si Hf O O O Hf Hf O O O O O O Hf Hf O O O O O O O O O O O O O O O Hf Hf O O Hf Hf O O Hf Hf O O O Hf O O Hf Hf Hf O Hf O O O O O Hf O O Hf Hf O Hf O O O O Hf Hf O O Hf Hf O Sc O O Ta Ta Sc Sc O Sc O O Sc O O O O Sc O O O O", "tags": "0001001101111000001110110011010100000101011001001011111111001111100000001122122121212221211112212222221121111222212211221121211222112111121211121111111111111111111111", "positions_angstrom": [[3.497, 2.172, 6.275], [4.709, 10.22, 8.602], [0.591, 2.062, 8.637], [7.47, 2.607, 9.282], [2.102, 1.363, 6.285], [1.678, 7.81, 5.177], [0.744, 1.852, 10.209], [3.89, 3.28, 11.638], [9.574, 1.588, 8.293], [8.374, 0.521, 10.583], [7.187, 4.125, 9.74], [9.98, 5.102, 11.138], [8.556, 4.564, 10.525], [1.025, 2.388, 5.62], [9.637, 4.157, 6.368], [4.038, 8.484, 5.829], [7.383, 0.137, 8.244], [5.687, 0.768, 6.435], [4.484, 7.697, 11.103], [4.548, 4.688, 11.284], [8.402, 7.366, 10.335], [10.448, 8.305, 8.91], [4.624, 1.007, 9.56], [6.078, 4.349, 10.89], [1.365, 6.654, 7.558], [8.922, 6.267, 7.988], [9.283, 8.96, 12.346], [2.31, 7.744, 9.816], [2.509, 8.99, 5.935], [6.826, 9.026, 11.377], [2.26, 10.498, 5.41], [3.329, 1.039, 10.501], [4.19, 7.248, 8.206], [8.236, 1.189, 9.112], [9.948, 6.637, 5.642], [6.011, 10.142, 7.576], [7.526, 5.428, 5.948], [3.776, 7.05, 9.779], [5.747, 3.474, 6.35], [0.182, 9.624, 14.464], [4.978, 2.168, 6.889], [7.532, 7.09, 13.026], [0.112, 5.944, 9.919], [4.911, 2.234, 8.532], [9.001, 5.64, 6.496], [4.952, 7.798, 13.869], [5.216, 6.1, 6.31], [1.629, 1.094, 7.833], [0.57, 2.308, 11.752], [0.963, 3.523, 7.997], [4.048, 7.223, 12.65], [9.556, 6.998, 9.266], [5.694, 0.931, 13.904], [3.406, 1.794, 11.949], [8.044, 8.006, 11.794], [3.801, 5.44, 10.043], [4.404, 5.615, 12.6], [1.924, 1.897, 12.56], [6.573, 4.87, 8.403], [2.074, 9.091, 7.488], [7.036, 0.557, 12.916], [5.824, 0.932, 10.639], [0.418, 3.904, 11.628], [5.486, 10.298, 15.026], [6.992, 0.106, 11.327], [6.244, 4.941, 6.796], [4.938, 7.596, 6.838], [1.471, 7.997, 8.483], [6.199, 8.6, 7.11], [1.042, 6.544, 5.958], [1.518, 5.007, 5.675], [0.704, 3.779, 6.394], [9.75, 8.713, 19.092], [2.9, 4.779, 17.738], [6.274, 6.28, 21.429], [9.774, 3.757, 21.239], [6.255, 3.634, 19.122], [8.024, 5.164, 21.721], [8.019, 9.044, 23.175], [9.938, 9.946, 17.453], [6.274, 3.755, 21.238], [6.176, 5.088, 17.594], [2.773, 6.279, 21.431], [5.638, 7.856, 17.076], [4.523, 5.165, 21.721], [1.022, -0.083, 21.707], [8.026, 6.605, 23.241], [8.07, 4.892, 19.472], [9.772, 1.036, 21.421], [1.102, 2.357, 19.21], [8.103, 10.09, 19.536], [8.839, 1.604, 15.175], [7.866, 7.605, 18.832], [4.521, 9.044, 23.179], [4.523, 6.604, 23.244], [7.979, 4.372, 15.856], [6.27, 9.008, 21.226], [4.521, 3.791, 23.19], [9.773, 6.282, 21.419], [4.521, 1.349, 23.236], [9.774, 9.011, 21.224], [6.274, 7.754, 22.812], [6.219, 8.788, 19.001], [4.535, 7.664, 19.426], [2.773, 9.005, 21.225], [8.136, 5.95, 17.503], [9.719, 3.439, 19.166], [7.905, 2.381, 19.348], [1.39, 5.288, 15.934], [1.022, 5.165, 21.72], [9.774, 7.752, 22.806], [1.024, 3.791, 23.192], [1.022, 1.348, 23.238], [1.017, 4.889, 19.556], [2.773, 7.754, 22.812], [2.772, 1.032, 21.42], [9.682, 2.036, 17.635], [4.556, 0.925, 17.93], [9.773, 2.498, 22.819], [6.273, 2.497, 22.818], [4.531, 4.87, 19.621], [1.015, 0.92, 17.793], [8.022, 3.79, 23.194], [2.712, 7.348, 17.599], [2.771, 3.755, 21.236], [6.269, 10.335, 17.696], [1.006, 2.495, 15.892], [4.521, -0.084, 21.706], [1.018, 6.604, 23.242], [6.272, 1.032, 21.423], [9.185, 0.143, 13.695], [2.883, 3.442, 19.246], [8.023, 1.349, 23.24], [2.744, 8.777, 19.082], [0.97, 10.201, 19.508], [4.1, 4.13, 15.299], [9.915, 7.235, 17.511], [1.022, 9.043, 23.178], [1.102, 6.134, 17.901], [8.023, -0.082, 21.706], [2.771, 10.274, 17.62], [4.482, 10.172, 19.541], [6.265, 8.41, 15.185], [2.773, 2.498, 22.816], [1.003, 7.653, 19.395], [9.584, 8.507, 15.819], [9.908, 6.181, 12.348], [4.575, 2.302, 19.43], [2.472, 3.822, 16.061], [9.619, 3.197, 15.67], [6.036, 3.682, 15.816], [8.803, 5.894, 14.094], [7.842, 6.996, 15.8], [4.477, 6.346, 17.956], [9.844, 4.635, 17.502], [8.027, 9.455, 14.998], [7.979, 0.924, 17.96], [2.996, 2.3, 17.39], [10.268, 7.048, 14.698], [6.083, 2.36, 14.472], [9.907, 1.563, 12.539], [0.567, 7.886, 13.122], [9.875, 4.083, 14.138], [4.355, 1.002, 12.987], [6.096, 2.393, 17.394], [2.482, 7.538, 12.894]]}, "run_times": ["melt and quench of 2 cells with the learned potential PET-MAD, 64 runs (166 atoms): 2,144 to 5,477 s each on 4 vCPUs (AMD EPYC, Intel Xeon).", "r²SCAN relaxation, 127 runs (166 atoms): 121 to 1,001 s each on 16 vCPUs (AMD EPYC, Intel Xeon).", "HSE06 single point, 4 runs (166 atoms): 422 to 528 s each on 16 vCPUs (AMD EPYC)."]}